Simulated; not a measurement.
{"formula": "Cs4Au2HBr", "space_group": "P2/m", "property": "orbital make-up of the electronic states", "method": {"name": "r²SCAN+rVV10, with Löwdin's projections of the states", "program": "our DFT code", "known_error": "In our tests on 61 crystals, our DFT code and VASP agreed within 0.05 eV on a centre and 1 point on a share nine times in ten, but another choice of orbitals often changes a share by 10 to 60% of itself, and typically moves a centre by 0.1 eV, or by 0.3 for an early metal's d and 0.7 for a metal's p."}, "notes": ["Our DFT code projects the states on free atoms' orbitals, made orthogonal by Löwdin's method, and our own script averages over energy, so counts and shares are approximate.", "A shell's centre is the mean energy of the middle 80% of its filled states, over all its element's atoms, and its marks are the means around their 10% and 90% points. Its count includes its share of the bonds, so a formally empty shell has one too.", "Energies are from the valence-band top, and states are counted down to −12 eV, or −17 for Cs 5p and Br 4p. A shell may have gaps between its marks, so its centre is a mean and needn't be a level. Weight in a distant band can pull a mark far out, and the centre too.", "The shares of the highest filled and the lowest empty state are means over any states that are degenerate with them. Those within 0.3 eV can differ, since a flatter band nearby can outweigh that state.", "The empty d shell of Cs isn't projected on, so the other atoms' shares take in part of that weight.", "These states are calculated without spin–orbit coupling, which would split Au 5d, Br 4p and Cs 5p.", "The remaining notes are on the crystal's structure and ground state.", "In our tests on compounds of Rh, Ir, Pd, Pt or Au with oxygen or a halogen, the gap in r²SCAN+rVV10 was typically 30 to 50% narrower than HSE06's, which may itself be too wide."], "caution": "Some of these results are doubtful; see the notes after them.", "values": {"filled_shells": {"Cs 5p": {"electrons_per_atom": 6.0, "centre_eV": -8.25, "lower_mark_eV": -8.5, "upper_mark_eV": -8.1}, "Au 5d": {"electrons_per_atom": 10.0, "centre_eV": -1.96, "lower_mark_eV": -2.2, "upper_mark_eV": -1.8}, "H 1s": {"electrons_per_atom": 1.6, "centre_eV": -0.22, "lower_mark_eV": -0.5, "upper_mark_eV": -0.1}, "Br 4p": {"electrons_per_atom": 5.8, "centre_eV": -2.45, "lower_mark_eV": -2.6, "upper_mark_eV": -2.2}}, "shares_within_0.3_eV_of_the_valence_band_top_percent": {"H 1s": 76, "Au 5d": 1, "the rest": 23}, "shares_within_0.3_eV_of_the_conduction_band_bottom_percent": {"Br 4p": 2, "H 1s": 1, "the rest": 97}, "shares_of_the_highest_filled_state_percent": {"H 1s": 71, "the rest": 29}, "shares_of_the_lowest_empty_state_percent": {"Br 4p": 3, "the rest": 97}}, "structure": {"cell": {"a": 8.559, "b": 4.926, "c": 8.663, "beta": 109.06}, "sites": [["Cs", "2m", 0.2298, 0, 0.731], ["Cs", "2n", 0.2368, 0.5, 0.26], ["Au", "1a", 0, 0, 0], ["Au", "1e", 0.5, 0.5, 0], ["H", "1f", 0, 0.5, 0.5], ["Br", "1g", 0.5, 0, 0.5]], "relaxed_in": "r²SCAN+rVV10", "starting_structure": "a calculated one from the Alexandria database"}, "ground_state": {"method": "r²SCAN+rVV10", "program": "our DFT code", "energy_above_hull_meV_per_atom": 87, "magnetic_order": "none"}, "notes_on_the_results": {"notes": ["The highest energy at which Cs 5p holds most of the states is −8.06 eV, and the next band begins 5.35 eV above that.", "The rest of the states lies in shells that aren't named, such as most elements' outer s, or in no orbital, as between the atoms. At the conduction-band bottom it is so large that the named shells are a poor description. Most metals' empty p shells aren't projected on, so their neighbours' counts and shares take in part of that weight."]}, "run_times": {"this_property": ["Our DFT code, r²SCAN+rVV10 single point with density of states (8 atoms, 45 k-points, 539-point k-mesh for the density of states): 33 s on 16 vCPUs (Intel Xeon)."]}}